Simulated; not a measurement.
{"formula": "Sr2MnPdO6", "space_group": "R-3m", "property": "Bader charges", "method": {"name": "r²SCAN+U (U = 1.7 eV on Mn), with Bader's analysis of the density", "program": "our DFT code", "known_error": "In our tests on over 100 crystals, our DFT code's and VASP's mean charges of an element differed by 0.01 e in the median, and by about 0.3 e at most, in perchlorates, where our DFT code's match a calculation with all the electrons."}, "notes": ["Sites are numbered by element in the order of the structure's list, and are given only where an element's atoms differ by 0.05 e or more.", "A Bader charge is not an oxidation state: in a salt it's usually smaller, and in an alloy it also counts how the atoms share the space.", "Our own script averages the atoms' charges, and gives any maximum of the density on a bond between two like atoms of a non-metal or metalloid to those atoms.", "The remaining notes are on the crystal's structure and ground state.", "In our tests on oxides, the gap in r²SCAN with a U missed measured ones by 0.5 eV on average, and was about as often too wide as too narrow.", "r²SCAN+U can choose the wrong magnetic order, or give one to a crystal that really has none."], "values": {"mean_charges_e": {"Sr": 1.66, "Mn": 1.98, "Pd": 1.46, "O": -1.13}, "charges_of_unlike_sites_e": {"Mn1": 2.04, "Mn2": 1.92, "O1": -1.19, "O2": -1.06}, "mean_basin_volumes_Å3": {"Sr": 16.4, "Mn": 6.5, "Pd": 10.3, "O": 12.4}}, "structure": {"cell": {"a": 5.517, "c": 28.199}, "sites": [["Sr", "6c", 0, 0, 0.1193], ["Sr", "6c", 0, 0, 0.2922], ["Mn", "3a", 0, 0, 0], ["Mn", "3b", 0, 0, 0.5], ["Pd", "6c", 0, 0, 0.411], ["O", "18h", 0.1588, 0.8412, 0.0395], ["O", "18h", 0.1554, 0.8446, 0.4576]], "relaxed_in": "r²SCAN+U (U = 1.7 eV on Mn)", "starting_structure": "a calculated one from the Alexandria database"}, "ground_state": {"method": "r²SCAN+U", "program": "our DFT code", "energy_above_hull_meV_per_atom": 58, "magnetic_order": "antiferromagnetic"}, "run_times": {"this_property": ["Our DFT code, r²SCAN+U single point with Bader charges (40 atoms, 100 k-points, spin-polarised): 2.1 min on 16 vCPUs (AMD EPYC)."]}}